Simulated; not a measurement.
{"formula": "SnSe3", "space_group": "P2_1/m", "property": "Seebeck coefficient against doping and temperature", "of": {"carriers": "holes"}, "method": {"name": "Boltzmann equation at a constant relaxation time, on HSE06's bands with spin–orbit coupling, as our own script fitted them to its levels and r²SCAN's", "program": "The DFT code and BoltzTraP2 26.3.1", "known_error": "In our tests on five undoped semimetals at 300 K, it had the wrong sign in two, and missed the measured coefficients by 8 to 79 μV/K, while it gave another, Fe₂VAl, a false gap of about 1 eV. In later tests with the DFT code on ScAs and WSi₂, whose bands overlap by over 1 eV, it had the right signs, and missed their small coefficients by up to 7 μV/K. Our only test on a doped crystal whose bands overlap by over 0.1 eV in r²SCAN was Cu₃SbSe₄, which is really a semiconductor, and there it missed measured coefficients by up to 370 μV/K. Our checks add no k-points between the lines that a note describes, so a value can occasionally be off by several times what they show, above all where many bands cross near an edge, as in a supercell."}, "notes": ["Each mass is that of one parabolic band with as many holes and the same conductivity or Seebeck coefficient. Those are of the holes alone, and count the undoped crystal's own among them.", "The values without an axis are for grains of all orientations side by side. In so low a symmetry the axes are the conductivity's principal ones, which are found anew at each doping and temperature.", "While one sign of carrier conducts, the coefficient depends on how the relaxation time changes with energy, and not on its length. The second set of values has scattering in proportion to the density of states, which in doped crystals missed measurements by more, nearly always falling short, and sometimes had the wrong sign. Among undoped semimetals it had the measured sign in CoSi, NbP, NbAs, TaAs and ScAs, but on r²SCAN's bands not in Fe₂VAl.", "Doping only moves the Fermi level in the static crystal's bands, which is crude at 10²¹ per cm³. Phonon drag and polarons are left out, and whether the crystal can be so doped or so heated isn't calculated."], "caution": "Some of these results are doubtful; see the notes after them.", "structure": {"cell": {"a": 5.82, "b": 4.111, "c": 9.553, "beta": 107.5}, "sites": [["Sn", "2e", 0.2105, 0.25, 0.402], ["Se", "2e", 0.689, 0.25, 0.3891], ["Se", "2e", 0.7128, 0.25, 0.95], ["Se", "2e", 0.9953, 0.25, 0.8378]], "relaxed_in": "r²SCAN+rVV10", "starting_structure": "a calculated one from the Alexandria database"}, "values": {"net_doping_per_cm3": [1e+18, 1e+19, 1e+20, 1e+21], "seebeck_coefficient_microvolt_per_K": {"300 K": [11, 11, 15, 15], "600 K": [20, 20, 26, 28], "900 K": [20, 21, 27, 37]}, "seebeck_coefficient_with_scattering_by_density_of_states_microvolt_per_K": {"300 K": [38, 39, 43, 2], "600 K": [60, 60, 59, 5], "900 K": [65, 65, 62, 12]}, "seebeck_coefficient_by_axis_microvolt_per_K": {"best conducting": {"300 K": [-5, -4, 0, 16], "600 K": [-7, -6, 1, 33], "900 K": [-9, -8, -2, 46]}, "second": {"300 K": [33, 33, 35, 14], "600 K": [58, 58, 59, 24], "900 K": [70, 70, 71, 27]}, "third": {"300 K": [8, 8, 9, 12], "600 K": [3, 4, 11, 22], "900 K": [-20, -19, -9, 27]}}, "conductivity_over_relaxation_time_1e18_per_ohm_m_s": {"300 K": [41, 41, 43, 87], "600 K": [45, 45, 47, 85], "900 K": [52, 52, 53, 83]}, "conductivity_over_relaxation_time_by_axis_1e18_per_ohm_m_s": {"best conducting": {"300 K": [59, 59, 58, 130], "600 K": [63, 63, 63, 130], "900 K": [70, 70, 70, 130]}, "second": {"300 K": [45, 46, 50, 96], "600 K": [52, 52, 57, 94], "900 K": [62, 62, 66, 91]}, "third": {"300 K": [19, 19, 19, 31], "600 K": [20, 20, 21, 31], "900 K": [23, 23, 23, 30]}}, "undoped_seebeck_coefficient_microvolt_per_K": {"300 K": 11, "600 K": 20, "900 K": 20}, "undoped_seebeck_coefficient_with_scattering_by_density_of_states_microvolt_per_K": {"300 K": 38, "600 K": 60, "900 K": 65}, "undoped_seebeck_coefficient_by_axis_microvolt_per_K": {"best conducting": {"300 K": -5, "600 K": -7, "900 K": -9}, "second": {"300 K": 33, "600 K": 58, "900 K": 70}, "third": {"300 K": 8, "600 K": 3, "900 K": -20}}, "undoped_conductivity_over_relaxation_time_1e18_per_ohm_m_s": {"300 K": 41, "600 K": 45, "900 K": 52}, "undoped_conductivity_over_relaxation_time_by_axis_1e18_per_ohm_m_s": {"best conducting": {"300 K": 59, "600 K": 63, "900 K": 70}, "second": {"300 K": 45, "600 K": 52, "900 K": 62}, "third": {"300 K": 19, "600 K": 20, "900 K": 23}}, "undoped_carriers_of_each_sign_per_cm3": {"300 K": 2e+20, "600 K": 2.5e+20, "900 K": 3.3e+20}, "fermi_level_below_the_valence_band_top_eV": {"300 K": [0.24, 0.24, 0.26, 0.52], "600 K": [0.25, 0.25, 0.27, 0.51], "900 K": [0.27, 0.27, 0.29, 0.5]}, "conductivity_mass_in_electron_masses": {"300 K": [0.18, 0.18, 0.19, 0.32], "600 K": [0.2, 0.2, 0.21, 0.33], "900 K": [0.23, 0.23, 0.24, 0.35]}, "seebeck_mass_in_electron_masses": {"300 K": [0.49, 0.49, 0.51, 0.5], "600 K": [0.5, 0.51, 0.52, 0.49], "900 K": [0.52, 0.52, 0.52, 0.48]}, "highest_power_factor_over_relaxation_time_1e10_W_per_m_K2_s": {"300 K": 3.2, "600 K": 9.0, "900 K": 13}, "doping_at_that_power_factor_per_cm3": {"300 K": 5e+20, "600 K": 6e+20, "900 K": 7e+20}, "seebeck_coefficient_at_that_power_factor_microvolt_per_K": {"300 K": 23, "600 K": 37, "900 K": 42}, "overlap_of_these_bands_eV": 0.37}, "ground_state": {"method": "r²SCAN+rVV10", "program": "dft", "energy_above_hull_meV_per_atom": 153, "magnetic_order": "none"}, "notes_on_the_results": {"notes": ["The bands are r²SCAN's, corrected by a fit to HSE06's own levels at 50 k-points. Near the edges the fit misses a point that is left out of it by about 11 meV, on average.", "The bands have an overlap of 0.37 eV. A narrow gap or an overlap can change much with the method, and these results with it. HSE06 was made self-consistent on a thin k-mesh, which can widen a narrow gap by about 0.05 eV.", "Within 0.3 eV of their top, the valence bands have maxima at a point near k = (0.42, 0.26, −0.06) (4 valleys) and at a point near k = (0.43, 0, −0.6) (2 valleys, 0.04 eV lower). Here k is in the reciprocal axes of the conventional cell. Valleys with a barrier of under 15 meV between them count as one. Where two bands cross, the interpolation can make the crossing look like a valley.", "The sums count the calculated bands' states within 1.2 eV of the band edges, with BoltzTraP2's limit on the Fermi function's argument (fd._FD_XMAX) set to 60. For the second set, our script finds the mean squared velocity at each energy in bins of 0.005 meV, on up to eight randomly shifted k-meshes.", "BoltzTraP2 interpolated the bands from 2,763 k-points that symmetry leaves distinct, and misses further points near the edges by about 2 meV. The crystal's lattice planes lie up to 9.1 Å apart, so each k-point near a band edge was put on a line of 12 across the zone, at right angles to those planes. As a check, the sums were repeated with lines of half as many, and with a Fourier series that is smoother from one line to the next, and on a coarser mesh of the interpolated bands, each time with other random shifts. That changes the given tables of Seebeck coefficients and conductivities by 1% or less, with a coefficient's size taken as at least 86 μV/K and at most 500.", "If the real crystal has a gap, even HSE06 may leave it too narrow or closed, since the structure was relaxed without one, which can move the bonds that set it.", "The undoped crystal's own electrons and holes change the coefficient by 10 μV/K or more up to 10²⁰ per cm³ at 300 K, up to 10²⁰ at 600 K and up to 10²⁰ at 900 K, and the second set's often at heavier doping and lower temperature too. Those values hang on the overlap, and on giving electrons and holes the same relaxation time.", "The undoped values hang on the overlap, and the coefficient above all on the assumption that electrons and holes have the same relaxation time.", "The highest power factor is sought among the dopings of 10¹⁷ to 10²¹ per cm³ that give the coefficient the carriers' own sign, and leave the Fermi level within 0.5 eV of the overlap. At 300, 600 and 900 K its coefficient is under 100 μV/K in size, so the carriers' own conduction of heat would leave a poor thermoelectric."]}, "run_times": {"this_property": ["r²SCAN single point (8 atoms, 50 k-points): 7 s on 4 vCPUs (AMD EPYC).", "r²SCAN single point (8 atoms, 432 k-points): 10 s on 16 vCPUs (AMD EPYC).", "r²SCAN single point with band energies, 2 runs (8 atoms, 224 k-points): 9 s (bands at 49 k-points) and 13 s (bands at 306 k-points) on 16 vCPUs (AMD EPYC).", "r²SCAN single point with band energies (8 atoms, 224 k-points, bands at 25 k-points): 18 s on 4 vCPUs (AMD EPYC).", "r²SCAN+SOC single point with band energies, 13 runs (8 atoms, 240 k-points): from 21 s (bands at 13 k-points) to 41 s (bands at 100 k-points) on 16 vCPUs (AMD EPYC), summing to 6.9 min.", "Gaussian-process model of a hybrid's correction to the bands, 4 runs: 1 to 2 s each on 4 vCPUs (AMD EPYC), summing to 7 s.", "HSE06+SOC single point with band energies, 3 runs (8 atoms, 18 k-points, light settings): from 82 s (bands at 12 k-points) to 1.8 min (bands at 18 k-points) on 16 vCPUs (AMD EPYC), summing to 4.6 min.", "r²SCAN+SOC single point with band energies, 17 runs (8 atoms, 240 k-points): from 39 s to 2.9 min (both of those: bands at 118 k-points) on 16 vCPUs (Intel Xeon), summing to 31 min.", "BoltzTraP2, band interpolation and Boltzmann transport, 3 runs (8 atoms, 6 bands): from 2.0 min (2,076 irreducible k-points) to 3.6 min (2,763 irreducible k-points) on 16 vCPUs (AMD EPYC), summing to 8.4 min.", "BoltzTraP2, band interpolation and Boltzmann transport (8 atoms, 6 bands, 2,763 irreducible k-points): 80 s on 4 vCPUs (Intel Xeon).", "BoltzTraP2, band interpolation and search for valleys (8 atoms, 6 bands, 766 irreducible k-points): 30 s on 4 vCPUs (Intel Xeon).", "Together these used 14 vCPU-hours."]}}